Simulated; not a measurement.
{"formula": "Sr2N", "space_group": "R-3m", "property": "Raman spectrum", "method": {"name": "harmonic modes at Γ, from force constants by displacements in r²SCAN+rVV10", "program": "The DFT code, with our own scripts for the modes and their symmetries", "known_error": "In our tests on 8 metals, half of 23 measured Raman lines were met within 2.1%, but three were 13 to 15% off."}, "notes": ["The lines' areas aren't calculated.", "The k-points can move a metal's low modes far: in our tests a denser mesh raised one by half in one metal, and made a large imaginary one real in another."], "caution": "Some of these results are doubtful; see the notes after them.", "values": {"lines_allowed_by_symmetry": 2, "strongest_line_cm-1": null, "strongest_line_percent_of_area": null, "strongest_line_efficiency_1e-9_per_cm_per_sr": null, "total_efficiency_1e-9_per_cm_per_sr": null, "lines": [{"frequency_cm-1": 103, "symmetry": "Eg", "kinetic_energy_and_motion": "Sr 100%"}, {"frequency_cm-1": 192, "symmetry": "A1g", "kinetic_energy_and_motion": "Sr 100%"}], "optical_modes_by_where_symmetry_allows_them": {"Raman": "A1g + Eg", "infrared": "A2u + Eu"}}, "structure": {"cell": {"a": 3.818, "c": 20.894}, "sites": [["Sr", "6c", 0, 0, 0.2681], ["N", "3a", 0, 0, 0]], "relaxed_in": "r²SCAN+rVV10", "starting_structure": "a calculated one from the Materials Project"}, "ground_state": {"method": "r²SCAN+rVV10", "program": "dft", "energy_above_hull_meV_per_atom": 0, "magnetic_order": "none"}, "notes_on_the_results": {"notes": ["In r²SCAN+rVV10 the crystal has no gap, so any laser would be in resonance.", "In its harmonic spectrum, by frozen waves, a mode at Γ or on the zone's boundary is too soft, beside the calculation's noise, to be sure of its frequency or that it's real."]}, "run_times": {"this_property": ["r²SCAN+rVV10 finite-difference Γ-point phonons with their ground state (3 atoms, 2,916 k-points): 81 s on 16 vCPUs (AMD EPYC)."]}}